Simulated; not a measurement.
{"formula": "C5H4O4", "space_group": "Cmcm", "property": "infrared spectrum", "method": {"name": "r²SCAN+rVV10, from the harmonic vibrations at Γ and the Born charges, with the response to a field in r²SCAN", "program": "dft", "known_error": "In our tests of r²SCAN on 200 measured infrared and Raman lines of 41 crystals, half of the frequencies were within 1.6% and nine in ten within 7%, soft ones worst, but no intensity was compared with a measurement."}, "notes": ["By symmetry, the optical modes are 12Ag + 11B1g + 7B2g + 9B3g, seen in Raman spectra alone; 8B1u + 11B2u + 10B3u, seen in infrared spectra alone; and 7Au, seen in neither.", "The lines are at their harmonic, transverse frequencies. Stability away from Γ wasn't calculated. Only some are described one by one, mostly the strongest. Intensities are areas, averaged over directions and for a mole of the formula as it's written. A relative one has the largest as 100, and is null where symmetry forbids the line. Brackets give the direction of the field that is absorbed. Only the main shares of the kinetic energy are given. A line with no motion named may still stretch bonds.", "Harmonic stretches of bonds to H lie several per cent above the real ones.", "The remaining notes are on the crystal's structure and ground state.", "In a crystal of molecules, the gap in r²SCAN+rVV10 was typically 35 to 45% narrower than by G₀W₀ in our tests."], "caution": "Some of these results are doubtful; see the notes after them.", "values": {"infrared_active_lines": 29, "strongest_line_cm-1": 1811, "its_intensity_km_per_mol": 1333, "total_intensity_km_per_mol": 2736, "highest_polar_longitudinal_frequency_cm-1": 3243, "lines": [{"frequency_cm-1": 5, "symmetry": "B1g", "relative_intensity": null, "raman_active": true, "kinetic_energy": "O 77%, C 20%", "motion": "turns C₅H₄O₄ groups"}, {"frequency_cm-1": 353, "symmetry": "B2u (∥ b)", "relative_intensity": 3, "raman_active": false, "kinetic_energy": "O 69%, C 27%", "motion": "bends C₅H₄O₄ groups"}, {"frequency_cm-1": 531, "symmetry": "B2u (∥ b)", "relative_intensity": 3, "raman_active": false, "kinetic_energy": "O 56%, C 40%", "motion": "bends C₅H₄O₄ groups"}, {"frequency_cm-1": 845, "symmetry": "B1u (∥ c)", "relative_intensity": 3, "raman_active": false, "kinetic_energy": "C 94%", "motion": "stretches C–C"}, {"frequency_cm-1": 918, "symmetry": "B3u (∥ a)", "relative_intensity": 2, "raman_active": false, "kinetic_energy": "H 44%, C 30%, O 27%"}, {"frequency_cm-1": 1029, "symmetry": "B3u (∥ a)", "relative_intensity": 8, "raman_active": false, "kinetic_energy": "C 49%, O 31%, H 19%", "motion": "stretches C–O"}, {"frequency_cm-1": 1162, "symmetry": "B2u (∥ b)", "relative_intensity": 36, "raman_active": false, "kinetic_energy": "C 78%"}, {"frequency_cm-1": 1369, "symmetry": "B2u (∥ b)", "relative_intensity": 24, "raman_active": false, "kinetic_energy": "C 79%, H 19%", "motion": "stretches C–C"}, {"frequency_cm-1": 1811, "symmetry": "B3u (∥ a)", "relative_intensity": 100, "raman_active": false, "kinetic_energy": "C 67%, O 33%", "motion": "stretches C–O"}, {"frequency_cm-1": 3240, "symmetry": "B3u (∥ a)", "relative_intensity": 9, "raman_active": false, "kinetic_energy": "H 89%", "motion": "stretches C–H antisymmetrically"}], "all_absorbing_lines_cm-1": [62, 93, 142, 240, 244, 353, 531, 594, 651, 679, 711, 788, 841, 845, 918, 996, 1029, 1083, 1107, 1162, 1295, 1369, 1458, 1491, 1811, 1837, 3125, 3128, 3240], "their_relative_intensities": [0, 1, 0, 0, 2, 3, 3, 1, 1, 0, 1, 0, 0, 3, 2, 0, 8, 1, 0, 36, 0, 24, 1, 1, 100, 1, 1, 2, 9]}, "structure": {"cell": {"a": 9.674, "b": 8.931, "c": 5.89}, "sites": [["C", "4c", 0, 0.1846, 0.25], ["C", "8f", 0, 0.3357, 0.126], ["C", "8g", 0.1209, 0.0881, 0.25], ["H", "16h", 0.0955, 0.3582, 0.0364], ["O", "8g", 0.076, 0.9405, 0.25], ["O", "8g", 0.2428, 0.1114, 0.25]], "relaxed_in": "r²SCAN+rVV10", "starting_structure": "a measured one from the Crystallography Open Database"}, "ground_state": {"method": "r²SCAN+rVV10", "program": "dft", "energy_above_hull_meV_per_atom": 450, "magnetic_order": "none"}, "notes_on_the_results": {"notes": ["The Born charges, as means over directions and each element's atoms, are 0.53 for C, 0.12 for H and −0.78 for O.", "The lowest vibration at Γ, at 5 cm⁻¹, is too near zero to tell whether the crystal would distort.", "The remaining notes are on the crystal's structure and ground state.", "Its volume ends 6% smaller than in the measured structure from which it began. The calculation leaves out thermal and zero-point expansion."]}, "run_times": {"this_property": ["r²SCAN+rVV10 finite-difference Γ-point phonons with their ground state (26 atoms, 36 k-points): 7.0 min on 16 vCPUs (Intel Xeon).", "r²SCAN DFPT permittivity and Born charges with their ground state (26 atoms, 36 k-points): 88 s on 16 vCPUs (Intel Xeon).", "Together these used 2.3 vCPU-hours."]}}